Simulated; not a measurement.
{"formula": "Na2BiNpSe4", "space_group": "P2/m", "property": "electric field gradients and quadrupole couplings", "method": {"name": "r²SCAN+rVV10", "program": "dft", "known_error": "In our tests on 74 crystals, none a known magnet or with a U, 83 quadrupole couplings lay typically 10% from the measured ones, but small ones can be far off, and in four salts with nearly degenerate d orbitals Fe's Mössbauer splittings were mostly 1.6 to 3 times too large."}, "notes": ["The gradients are for atoms at rest. Vzz is the tensor's principal value of largest size. A coupling is the size of eQVzz/h, for the isotope's tabulated quadrupole moment Q (Stone, IAEA, INDC(NDS)-0833, 2021, and for Bi arXiv:2503.19488). A site's number counts its element's sites in the structure's order. The gradients are calculated with harder PAW data than usual, which can change the gradients at elements other than Bi by about a tenth.", "Spin–orbit coupling is left out, which can move the gradients at and beside Bi and Np. In our tests it moved some heavy elements' by next to nothing, and Bi's in Bi₂Se₃ by over half.", "The gradients are those of the magnetic state, whose order, uneven filling of the orbitals or slight distortion can give a site a gradient or an asymmetry that the structure's symmetry forbids. Where it makes a site's atoms differ, the largest is given. An NQR line leaves out the hyperfine field of that order, which would split it.", "The remaining notes are on the crystal's structure and ground state.", "A partly filled 5f shell has several states in r²SCAN, and a calculation can end in one that is up to 0.1 eV per atom above the lowest, with another gap and another ranking of the magnetic orders.", "The ground state's moments on neptunium are the spins alone, without the orbital moments that spin–orbit coupling brings. The real moments on neptunium, and their order, may be quite different, or they may vanish.", "r²SCAN puts the filled 5f levels of neptunium too high and the empty ones too low, so the real gap may be much wider than r²SCAN's.", "The ground state's two gaps alone don't show whether spin–orbit coupling has inverted the bands.", "With spin–orbit coupling a gap in r²SCAN+rVV10 is usually too narrow, unless the bands are inverted, so it needn't be nearer the real one than the gap without.", "r²SCAN+rVV10 can choose the wrong magnetic order, or give one to a crystal that really has none."], "caution": "Some of these results are doubtful; see the notes after them.", "values": {"sites": {"Na1": {"Vzz_1e21_V_per_m2": -0.056, "asymmetry": 0.82, "isotope": "23Na", "quadrupole_coupling_size_MHz": 0.141, "highest_NQR_line_MHz": 0.078}, "Na2": {"Vzz_1e21_V_per_m2": -0.058, "asymmetry": 0.12, "isotope": "23Na", "quadrupole_coupling_size_MHz": 0.145, "highest_NQR_line_MHz": 0.073}, "Bi": {"Vzz_1e21_V_per_m2": 6.96, "asymmetry": 0.3, "Vzz_axis": "along a", "isotope": "209Bi", "quadrupole_coupling_size_MHz": 71.1, "highest_NQR_line_MHz": 11.8}, "Np": {"Vzz_1e21_V_per_m2": null}, "Se1": {"Vzz_1e21_V_per_m2": -14.2, "asymmetry": 0.06}, "Se2": {"Vzz_1e21_V_per_m2": 15.1, "asymmetry": 0.01}}}, "structure": {"cell": {"a": 7.292, "b": 4.213, "c": 7.335, "beta": 109.44}, "sites": [["Na", "1a", 0, 0, 0], ["Na", "1e", 0.5, 0.5, 0], ["Bi", "1f", 0, 0.5, 0.5], ["Np", "1g", 0.5, 0, 0.5], ["Se", "2m", 0.2475, 0, 0.7414], ["Se", "2n", 0.2536, 0.5, 0.2592]], "relaxed_in": "r²SCAN+rVV10", "starting_structure": "a calculated one from the Alexandria database"}, "ground_state": {"method": "r²SCAN+rVV10", "program": "dft", "energy_above_hull_meV_per_atom": 5, "magnetic_order": "antiferromagnetic", "kind_of_order_is_decided_in_this_method": false}, "notes_on_the_results": {"notes": ["In 10²¹ V/m², Vzz comes out as +3.87 (asymmetry 0.85) at Np. That isn't given as a value, since the f shell may be partly filled, and this calculation can't be relied on for which of its orbitals are filled.", "By Löwdin's projections, Bi's p orbital along the axis of Vzz holds 0.72 electrons, and the two across it 0.75 each on average. These counts move charge from anions to cations, so they compare only between sites with like neighbours, and to about 0.03 electron. In our tests an imbalance of under 0.2 electron followed the gradient poorly.", "Where the asymmetry is near 1, Vzz's sign and axis say little.", "The remaining notes are on the crystal's structure and ground state.", "The magnetic order is undecided, since the lowest states are too close to rank with confidence."]}, "run_times": {"this_property": ["r²SCAN+rVV10 single point with electric field gradients, with its SCF unconverged (16 atoms, 144 k-points, spin-polarised, 800 eV cutoff): 22 min on 16 vCPUs (Intel Xeon).", "r²SCAN+rVV10 single point with electric field gradients (16 atoms, 144 k-points, spin-polarised, 800 eV cutoff): 6.5 min on 32 vCPUs (AMD EPYC).", "r²SCAN+rVV10 single point (16 atoms, 144 k-points, spin-polarised): 6.4 min on 16 vCPUs (Intel Xeon).", "Together these used 11 vCPU-hours."]}}